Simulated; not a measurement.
{"molecule": "OsS2", "what": "How osmium disulfide ionises, takes up an electron and breaks into ions, in the gas", "formula": "OsS2", "about": "Each species is calculated as one molecule in vacuum, in its lowest form found. Molecules are chosen to fill series, and some have never been made.", "series": ["The ions of MS2, in the gas", "The ions of OsSₙ, in the gas", "Ions by the loss of S from MS2, in the gas", "Ions by the loss of S from OsSₙ, in the gas"], "method": {"program": "PySCF 2.15.1, with density fitting. Our own code converges most of its orbitals, by direct minimisation, moves the atoms, and does some of its sums in a faster order.", "structures": "Relaxed in ωB97X-D3(BJ) and def2-TZVP (def2-SVP on C and H past 12 atoms), with core potentials beyond Kr, and with diffuse s and p functions for an anion. Differences of its forces gave the harmonic vibrations. Hirshfeld's charges and spins rest on spherical, spin-restricted Hartree–Fock atoms in their ground configurations, with fractional fillings.", "search": "A neutral's shapes, conformers and spins were searched with the learned potential OrbMol-v2, and then with DFT. Each ion was relaxed in its likely spins, first in def2-SVP, from the neutral's structure, from forms that the potential proposed and, with up to 8 atoms, from stretched and bent ones. It's the lowest form that any start reached, even if its bonds changed. Other isomers weren't searched for, and may lie lower.", "energies": "Differences of single points on those structures, with all electrons and scalar relativity (X2C), in x2c-TZVPPall with diffuse s, p and d functions (on H, x2c-TZVPall with a diffuse s). Each electronic state is the lowest found in ωB97X-D3(BJ), and the other methods start from it. Open shells are unrestricted, and so is a singlet where that was found to lower it. The main method is ωB97M-V, whose VV10 term is added after convergence, and B2GP-PLYP is a double hybrid. Each species has the spin that is lowest in ωB97M-V, unless all three other functionals put another lower. PBE0, and r²SCAN more so, tend to spread a hole or an extra electron too widely, which makes such ions too stable. An anion counts only if it holds its electron, in ωB97M-V and at its own structure, since the energy of one that doesn't depends on the basis.", "CCSD(T)": "On BHandHLYP's determinant of the same state, in x2c-QZVPPall with diffuse s to f functions (on H, x2c-TZVPPall with diffuse s and p). The empty orbitals are cut to the natural ones with fillings over about 10⁻⁴, and MP2 adds the rest. The valence is correlated, with the outer core of groups 1 to 12 and the filled d shell of groups 13 and 14. It isn't extrapolated to a complete basis.", "shared_terms": "Every method's value includes the same spin–orbit shift, from two-component X2C with Boettger's screening, in a split-valence basis, with 30% exact and 70% non-collinear Slater exchange, whose spin part is scaled where a transition metal's spin would otherwise change. In tests that scaling itself lowered a state by up to 0.14 eV (2% of an ionisation energy), and which states had it isn't recorded. The shift can also miss much of a degenerate level's lowering, which matters most in small radicals of heavy metals. Adiabatic values and thresholds are for 0 K, with the same unscaled zero-point energies. Vertical ones have none. An affinity is positive where the anion lies below the neutral."}, "checks_against_measurements": ["On 24 measured vertical ionisation energies of transition metals' compounds (d⁰ and d¹⁰ halides and oxides, metallocenes and two carbonyls), ωB97M-V is off by a mean of 0.22 eV (2.3%), which passes the limit of 5% that was set beforehand, as do its trends. It had no case like this one, so this counts as unchecked.", "On 23 measured adiabatic ionisation energies of transition metals' compounds (small oxides, carbonyls, Cp compounds and three monofluorides), ωB97M-V is off by a mean of 0.22 eV (2.9%), which passes the limit of 5% that was set beforehand, as do its trends. It had no case like this one, so this counts as unchecked.", "On 36 measured adiabatic electron affinities of transition metals' compounds (mostly oxides and carbonyls, with only two halides), ωB97M-V is off by a mean of 0.20 eV (9.8%), which passes the limit of 12% that was set beforehand, as do its trends. It had no case like this one, so this counts as unchecked.", "On 14 measured vertical detachment energies (two thirds of them of metal halides' closed-shell anions), ωB97M-V is off by a mean of 0.13 eV (2.7%), but that is too few to judge. It gave no value for 1 more. Its mean signed error is -2.0%, and its largest is 0.22 eV. Its differences between related molecules are 17% off, and 5 of the 5 that are clearly not zero have the right sign. The other methods' mean errors are PBE0-D3(BJ) 11.1% on 14, r²SCAN-D4 15.0% on 14, B2GP-PLYP-D3(BJ) 5.4% on 14, CCSD(T) 1.2% on 14.", "On 16 measured thresholds of dissociative ionisation (of halomethanes, three hydrides and three carbonyls), ωB97M-V is off by a mean of 0.25 eV (2.1%), which passes the limit of 3% that was set beforehand, as do its trends. It had no case like this one, so this counts as unchecked.", "Vertical affinities and the other thresholds have no check of their own."], "check_of_the_search": "120 of these molecules, of up to 25 atoms, were drawn at random and calculated again from other starts, with twice the search. Of 63 main-group ones, 59 kept their ionisation energies and adiabatic affinity within 0.05 eV (about 0.5% of an ionisation energy), and in 1 a value changed by over 0.2 eV or only one search found the ion. Of 57 with a transition metal, 54 kept their ionisation energies and adiabatic affinity within 0.05 eV (about 0.5% of an ionisation energy), and in none a value changed by over 0.2 eV or only one search found the ion.", "check_in_a_second_code": "Psi4 1.11 repeated ωB97M-V's single points for 56 small molecules drawn at random, from its own first guess and with no search for the electronic state. Of 99 adiabatic ionisation energies and affinities, 88 agree within 0.02 eV (about 0.2% of an ionisation energy, or 1% of an affinity), and 9 differ by over 0.1 eV. In 8 of those Psi4's total energies are the higher, as they would be if it stopped in a higher state. The median difference is 0.3 meV. ", "doubts": ["Some of these results are doubtful; see the notes after them."], "ionisation": {"vertical_ionisation_energy": {"eV": {"ωB97M-V": 8.83, "PBE0-D3(BJ)": 8.76, "r²SCAN-D4": 8.65, "B2GP-PLYP-D3(BJ)": 8.86, "CCSD(T)": 8.63}, "agreement": "They agree on its sign, and span 0.23 eV (3% of ωB97M-V's).", "of_which_eV": {"spin–orbit": -0.16}}, "adiabatic_ionisation_energy": {"eV": {"ωB97M-V": 8.71, "PBE0-D3(BJ)": 8.67, "r²SCAN-D4": 8.6, "B2GP-PLYP-D3(BJ)": 8.44, "CCSD(T)": 8.55}, "agreement": "They agree on its sign, and span 0.27 eV (3% of ωB97M-V's).", "of_which_eV": {"zero-point": 0.01, "spin–orbit": -0.11}}, "the_ion's_relaxation_from_the_neutral's_structure_in_ωB97M-V_eV": -0.17, "the_orbital_that_is_emptied_in_ωB97M-V": {"percent_on": {"S 3p": 46, "Os 5d": 39, "Os 6s": 12}, "rms_radius_Å": 1.9, "without_that_electron_it_is_a": "doublet"}}, "attachment": {"vertical_electron_affinity": {"eV": {"ωB97M-V": 2.64, "PBE0-D3(BJ)": 2.51, "r²SCAN-D4": 2.46, "B2GP-PLYP-D3(BJ)": 2.44, "CCSD(T)": 2.52}, "agreement": "They agree on its sign, and span 0.20 eV (8% of ωB97M-V's).", "of_which_eV": {"spin–orbit": 0.21}}, "adiabatic_electron_affinity": {"eV": {"ωB97M-V": 3.03, "PBE0-D3(BJ)": 2.84, "r²SCAN-D4": 2.74, "B2GP-PLYP-D3(BJ)": 2.77, "CCSD(T)": 2.93}, "agreement": "They agree on its sign, and span 0.29 eV (10% of ωB97M-V's).", "of_which_eV": {"zero-point": 0.01, "spin–orbit": 0.27}}, "anion's_vertical_detachment_energy": {"eV": {"ωB97M-V": 3.32, "PBE0-D3(BJ)": 3.09, "r²SCAN-D4": 2.99, "B2GP-PLYP-D3(BJ)": 3.14, "CCSD(T)": 3.14}, "agreement": "They agree on its sign, and span 0.33 eV (10% of ωB97M-V's).", "of_which_eV": {"spin–orbit": 0.2}}, "the_ion's_relaxation_from_the_neutral's_structure_in_ωB97M-V_eV": -0.33, "the_extra_electron's_orbital_in_the_relaxed_anion_in_ωB97M-V": {"percent_on": {"Os 5d": 94, "S 3p": 6}, "rms_radius_Å": 1.2, "without_that_electron_it_is_a": "triplet"}}, "breaking": {"a_threshold_is": "The least energy that an electron has to bring, for two parts at rest in their lowest forms. An ion can appear later than that, since no barrier or rate of breaking is calculated, and attachment happens only at the molecule's resonances, which aren't calculated either. A negative threshold means that the step gives out energy. To break a bond into neutrals or an ion pair, an electron usually has to excite the molecule first, which can take several eV more than the energy given. Only the breaks that are listed were calculated, and another, such as one within a ligand or the loss of H2 or HX, may need less.", "breaks": [{"parts": [{"species": "OsS", "name": "osmium monosulfide", "spins": {"OsS": "quintet", "OsS⁺": "sextet", "OsS⁻": "quartet"}, "in_ωB97M-V_eV": {"adiabatic ionisation energy": 8.5, "adiabatic electron affinity": 2.17}}, {"species": "S", "name": "sulfur atom", "spins": {"S": "triplet", "S⁺": "quartet", "S⁻": "doublet"}, "in_ωB97M-V_eV": {"adiabatic ionisation energy": 10.38, "adiabatic electron affinity": 2.13}}], "thresholds": [{"bond dissociation energy at 0 K": "OsS2 → OsS + S", "eV": {"ωB97M-V": 4.63, "PBE0-D3(BJ)": 4.92, "r²SCAN-D4": 5.47, "B2GP-PLYP-D3(BJ)": 5.17, "CCSD(T)": 4.89}, "agreement": "They agree on its sign, and span 0.84 eV (18% of ωB97M-V's).", "of_which_eV": {"zero-point": -0.05, "spin–orbit": 0.11}}, {"dissociative ionisation": "e⁻ + OsS2 → OsS⁺ + S + 2 e⁻", "eV": {"ωB97M-V": 13.12, "PBE0-D3(BJ)": 13.12, "r²SCAN-D4": 13.53, "B2GP-PLYP-D3(BJ)": 13.52, "CCSD(T)": 13.22}, "agreement": "They agree on its sign, and span 0.41 eV (3% of ωB97M-V's).", "of_which_eV": {"zero-point": -0.05, "spin–orbit": 0.06}, "dissociation_energy_of_OsS2⁺_into_these_in_ωB97M-V_eV": 4.41}, {"dissociative ionisation": "e⁻ + OsS2 → OsS + S⁺ + 2 e⁻", "eV": {"ωB97M-V": 15.01, "PBE0-D3(BJ)": 15.31, "r²SCAN-D4": 15.84, "B2GP-PLYP-D3(BJ)": 15.43, "CCSD(T)": 15.14}, "agreement": "They agree on its sign, and span 0.83 eV (6% of ωB97M-V's).", "of_which_eV": {"zero-point": -0.05, "spin–orbit": 0.11}, "dissociation_energy_of_OsS2⁺_into_these_in_ωB97M-V_eV": 6.3}, {"dissociative attachment": "e⁻ + OsS2 → OsS⁻ + S", "eV": {"ωB97M-V": 2.45, "PBE0-D3(BJ)": 2.68, "r²SCAN-D4": 2.95, "B2GP-PLYP-D3(BJ)": 2.98, "CCSD(T)": 2.62}, "agreement": "They agree on its sign, and span 0.53 eV (22% of ωB97M-V's).", "of_which_eV": {"zero-point": -0.05, "spin–orbit": -0.29}, "dissociation_energy_of_OsS2⁻_into_these_in_ωB97M-V_eV": 5.49}, {"dissociative attachment": "e⁻ + OsS2 → OsS + S⁻", "eV": {"ωB97M-V": 2.5, "PBE0-D3(BJ)": 2.85, "r²SCAN-D4": 3.34, "B2GP-PLYP-D3(BJ)": 3.17, "CCSD(T)": 2.87}, "agreement": "They agree on its sign, and span 0.84 eV (34% of ωB97M-V's).", "of_which_eV": {"zero-point": -0.05, "spin–orbit": 0.09}, "dissociation_energy_of_OsS2⁻_into_these_in_ωB97M-V_eV": 5.53}, {"ion pair": "e⁻ + OsS2 → OsS⁺ + S⁻ + e⁻", "eV": {"ωB97M-V": 11.0, "PBE0-D3(BJ)": 11.05, "r²SCAN-D4": 11.4, "B2GP-PLYP-D3(BJ)": 11.52, "CCSD(T)": 11.19}, "agreement": "They agree on its sign, and span 0.52 eV (5% of ωB97M-V's).", "of_which_eV": {"zero-point": -0.05, "spin–orbit": 0.04}}]}], "notes": ["In ωB97M-V the lowest dissociative ionisation here is e⁻ + OsS2 → OsS⁺ + S + 2 e⁻, at 13.12 eV. It's the lowest in the other methods too.", "In ωB97M-V the lowest dissociative attachment here is e⁻ + OsS2 → OsS⁻ + S, at 2.45 eV. It's the lowest in the other methods too."]}, "structures": [{"species": "OsS2", "spin": "triplet", "⟨S²⟩_in_ωB97M-V": 2.01, "spins_relaxed": ["singlet", "triplet", "quintet"], "electronic_energies_of_other_low_spins_over_this_one_eV": {"singlet": {"ωB97M-V": 0.24, "PBE0-D3(BJ)": 0.24, "r²SCAN-D4": 0.18, "B2GP-PLYP-D3(BJ)": 0.21, "note": "This is a mixture of spins (⟨S²⟩ is 1.00 in ωB97M-V), so the pure singlet's gap may differ much. It's probably about twice as large."}, "quintet": {"ωB97M-V": 0.56, "PBE0-D3(BJ)": 0.4, "r²SCAN-D4": 0.48, "B2GP-PLYP-D3(BJ)": 0.69}}, "starts_relaxed": {"by the learned potential": 30, "by DFT": 15}, "in_ωB97X-D3(BJ)": {"parts": [{"part": "Os", "count": 1, "Hirshfeld_charge_e": 0.19, "Hirshfeld_spin": 1.52}, {"part": "S", "count": 2, "distances_Å": {"Os–S": 2.042}, "Hirshfeld_charge_e": -0.09, "Hirshfeld_spin": 0.24}], "angles_degrees": {"S–Os–S": [122]}, "zero_point_energy_eV": 0.082, "harmonic_wavenumbers_cm⁻¹": "144 581 600", "atoms_Å": "Os 0.000 0.000 0.000; S -1.913 -0.462 0.546; S 1.081 -1.212 -1.238"}}, {"species": "OsS2⁺", "spin": "doublet", "⟨S²⟩_in_ωB97M-V": 0.85, "spins_relaxed": ["doublet", "quartet"], "electronic_energies_of_other_low_spins_over_this_one_eV": {"quartet": {"ωB97M-V": 0.22, "PBE0-D3(BJ)": 0.14, "r²SCAN-D4": 0.19, "B2GP-PLYP-D3(BJ)": 0.3}}, "starts_relaxed": {"by the learned potential": 36, "by DFT": 14}, "in_ωB97X-D3(BJ)": {"parts": [{"part": "Os", "count": 1, "Hirshfeld_charge_e": 0.55, "Hirshfeld_spin": 0.69}, {"part": "S", "count": 2, "distances_Å": {"Os–S": 2.008}, "Hirshfeld_charge_e": 0.22, "Hirshfeld_spin": 0.16}], "angles_degrees": {"S–Os–S": [110]}, "zero_point_energy_eV": 0.089, "harmonic_wavenumbers_cm⁻¹": "207 588 637", "atoms_Å": "Os 0.000 0.000 0.000; S 1.731 0.995 -0.211; S 0.321 -1.970 -0.218"}}, {"species": "OsS2⁻", "spin": "doublet", "⟨S²⟩_in_ωB97M-V": 0.76, "spins_relaxed": ["doublet", "quartet", "sextet"], "electronic_energies_of_other_low_spins_over_this_one_eV": {"quartet": {"ωB97M-V": 0.35, "PBE0-D3(BJ)": 0.24, "r²SCAN-D4": 0.23, "B2GP-PLYP-D3(BJ)": 0.45}}, "starts_relaxed": {"by the learned potential": 54, "by DFT": 16}, "in_ωB97X-D3(BJ)": {"parts": [{"part": "Os", "count": 1, "Hirshfeld_charge_e": -0.18, "Hirshfeld_spin": 1.05}, {"part": "S", "count": 2, "distances_Å": {"Os–S": 2.095}, "Hirshfeld_charge_e": -0.41, "Hirshfeld_spin": -0.03}], "angles_degrees": {"S–Os–S": [151]}, "zero_point_energy_eV": 0.071, "harmonic_wavenumbers_cm⁻¹": "78 528 540", "atoms_Å": "Os 0.000 0.000 0.000; S -1.942 -0.063 0.783; S 1.524 -0.827 -1.177"}}], "notes_on_the_results": {"doubts": ["ωB97M-V is 0.37 eV from CCSD(T) for e⁻ + OsS2 → OsS + S⁻, so the main value is unsure.", "CCSD(T) is unsure, since its triples move it by 0.85 eV for e⁻ + OsS2 → OsS⁺ + S + 2 e⁻ (and over 0.6 eV for 3 more thresholds).", "In the reference determinant of CCSD(T), OsS2⁺ is a mixture of spins (⟨S²⟩ is 0.97, against 0.75 for a pure doublet), which makes CCSD(T) and B2GP-PLYP-D3(BJ) less sure.", "The quartet of OsS⁺ lies too close to its sextet to be sure of its spin.", "In ωB97M-V, OsS2⁺ at the neutral's structure is a mixture of spins (⟨S²⟩ is 1.01, against 0.75 for a pure doublet), and no energy is corrected for that.", "In the reference determinant of CCSD(T), OsS2⁻ at the neutral's structure is a mixture of spins (⟨S²⟩ is 1.04, against 0.75 for a pure doublet), which makes CCSD(T) less sure.", "The lowest state of OsS2 at the anion's structure differs from the anion's by more than one electron's orbital, so a spectrum's first strong band may be another's."]}, "run_times": ["search over shapes, conformers and spins, with the learned potential OrbMol-v2, 2 runs (2 to 3 atoms): 12 to 18 s each on 4 vCPUs (AMD EPYC).", "ωB97X-D3(BJ) relaxations of a neutral species, with its vibrations, and its single points in four functionals and with spin–orbit coupling, and its ions at that structure, its Hartree–Fock orbitals and its dipole in small fields, in PySCF, 3 runs (1 to 3 atoms): 23 to 901 s each on 4 vCPUs (AMD EPYC).", "CCSD(T) in a quadruple-zeta basis, in PySCF, 9 runs (2 to 3 atoms): 83 to 575 s each on 8 vCPUs (AMD EPYC).", "search over the ions' shapes, conformers and spins, with the learned potential OrbMol-v2 (3 atoms): 28 s on 4 vCPUs (AMD EPYC).", "ωB97X-D3(BJ) relaxations of a cation, with its vibrations, and its single points in four functionals and with spin–orbit coupling, in PySCF, 3 runs (1 to 3 atoms): 10 to 674 s each on 4 vCPUs (AMD EPYC).", "ωB97X-D3(BJ) relaxations of an anion, with its vibrations, and its single points in four functionals and with spin–orbit coupling, in PySCF, 3 runs (1 to 3 atoms): 16 to 882 s each on 4 vCPUs (AMD EPYC, Intel Xeon).", "CCSD(T) in a quadruple-zeta basis, in PySCF, 3 runs (1 atoms): 6 to 7 s each on 4 vCPUs (AMD EPYC)."]}